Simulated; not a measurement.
{"formula": "Cu6SnWS8", "space_group": "F-43m", "property": "self-trapping of a carrier as a small polaron", "of": {"carrier": "electron"}, "method": {"name": "r²SCAN supercell at one k-point, searched from several distortions in PBEsol, with the carrier's self-interaction avoided by taking its energy from an orbital of the distorted, neutral cell and its forces from a run with a twentieth of it", "program": "VASP 6.6.1, with our DFT code for the permittivities", "known_error": "In 34 cases in oxides and halides, of which only three were free holes, it agreed with measurement on whether a carrier traps itself."}, "notes": ["A starting distortion around a single atom was calculated for W and Cu, and for no other element.", "Only a few of the crystal's bonds and sites were distorted, so a trap elsewhere isn't ruled out.", "The values leave out spin–orbit coupling.", "The remaining notes are on the crystal's structure and ground state.", "r²SCAN puts Cu's and Ag's filled d levels too high, so such a compound's gap is typically 0.6 to 1.1 eV too narrow, and can close."], "caution": "The crystal's structure or ground state is in some doubt; see the notes after the results.", "structure": {"cell": {"a": 10.808}, "sites": [["Cu", "24f", 0.2515, 0, 0], ["Sn", "4c", 0.25, 0.25, 0.25], ["W", "4a", 0, 0, 0], ["S", "16e", 0.3803, 0.3803, 0.3803], ["S", "16e", 0.8795, 0.8795, 0.8795]], "relaxed_in": "r²SCAN", "starting_structure": "a calculated one from the Materials Cloud three-dimensional crystals database, as copied in the data set Massive Atomic Diversity"}, "values": {"trapping_energy_eV": 0.0}, "ground_state": {"method": "r²SCAN", "program": "our DFT code", "energy_above_hull_meV_per_atom": 0, "magnetic_order": "none"}, "notes_on_the_results": {"notes": ["The supercell has 64 atoms, and its images lie 10.8 Å apart. In that cell, at one mean-value k-point, away from Γ, VASP relaxed two starting distortions with PBEsol, in which none bound the electron, and then the likeliest of them with r²SCAN. In r²SCAN, at that k-point, the undistorted cell's lowest empty orbital is 54% on W, 27% on Cu and 19% on S, counting only what lies within spheres about the atoms, which would miss much of it if it is s-like.", "No self-trapped electron was found. From the likeliest starting structure it spread too far to count as localised in both functionals, even when the forces that it exerts on the atoms were artificially increased. So the trapping energy is given as 0. A large polaron, wider than the cell, isn't ruled out.", "The remaining notes are on the crystal's structure and ground state.", "Learned potentials relaxed some other structures of this formula and put them higher, and DFT didn't calculate them, so one may still be lower."]}, "run_times": {"this_property": ["Our DFT code, r²SCAN single point (16 atoms, 3×3×3 k-mesh): 11 s on 4 vCPUs (AMD EPYC).", "Our DFT code, r²SCAN DFPT Γ-point phonons, permittivity and Born charges with their ground state (16 atoms, 5×5×5 k-mesh, further k-points of its own for the field's response): 98 s on 16 vCPUs (AMD EPYC).", "pydefect, finite-size charge corrections, 2 runs: 3 s each on 4 vCPUs (AMD EPYC)."]}}